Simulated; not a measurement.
{"material": "amorphous Ge₀.₇Al₀.₃O₁.₈₅ on GaN", "family": "amorphous insulators on GaN and silicon carbide", "design": {"channel": "GaN", "host": "Ge", "guest": "Al", "share": 0.3, "nitrogen": 0}, "what": "one cell of amorphous Ge₀.₇Al₀.₃O₁.₈₅", "formula": "Al12Ge28O74", "method": "Quenched from the melt with the learned potential PET-MAD, which also gave the vibrations, and relaxed with its cell in r²SCAN (our DFT code). The gap with vibrations is from one snapshot, so its difference from the gap at rest is noisy. A gap is at Γ. It passes over one filled level for every 20 anions, and up to as many empty ones that are spread over fewer than ten atoms. The optical permittivity is from r²SCAN in VASP.", "check_against_measurements": {"summary": "Barriers for holes were compared with 18 photoemission values from three groups, mostly of simple oxides on GaN. A change of insulator within one group's values was 0.63 eV off, against 1.03 eV for predicting no change, but among the metal oxides alone it was hardly better than predicting no change. Barriers for electrons failed the same check (1.6 eV off, no better than no change), and oxynitrides, the interface's own dipole and the other properties are unchecked.", "properties": {"barrier for holes": {"bar": "missed, with an error in a change of 0.63 eV, where 0.5 was allowed and predicting no change gives 1.03", "least_change_taken_as_resolved": "0.65 eV"}}, "failed": {"barrier for electrons": "an error in a change of 1.63 eV, against a bar of 0.50 and 1.60 for predicting no change"}}, "known_limit": "Against 12 measured cases on GaN and SiC, ten of this method's conduction edges were within about 0.8 eV, as often high as low. MgO's was about 3 eV too low, and that of an oxide of Al and Ti 1.5 eV too high. So a change in the barrier for electrons between insulators was no better than predicting none.", "caveats": ["By our own rule, a cell is partly crystallised if its cations' strongest Bragg peak is over half a perfect crystal's. Glassy ones have 0.15 to 0.4 of it, and some lie between.", "The hybrid's gaps of these glasses can miss those of real films by about 2 eV either way. Silica's is 9.9 eV against a measured 8.9 (Afanas'ev and Stesmans, 2000), and MgO's barriers on GaN are 2.3 eV for holes and 0.1 for electrons, against a measured 1.2 and 2.8 (Supardan and colleagues, 2019)."], "quench_ps": 13.8, "partly_crystallised": false, "density_g_cm3": 3.197, "optical_permittivity_zz": 2.439, "gap_ev": {"r2scan": 3.964, "hse06": 5.152, "dielectric_dependent_pbe0": 7.62, "dielectric_dependent_pbe0_with_vibrations": 7.225}, "cations": {"Al": {"anions_around": 4.25, "median_bond_angstrom": 1.794}, "Ge": {"anions_around": 4.071, "median_bond_angstrom": 1.75}}, "largest_force_left_ev_angstrom": 0.062, "structure_from_learned_potential": {"lattice_angstrom": [[12.248, 0.0, 0.0], [0.0, 12.248, 0.0], [0.0, 0.0, 12.248]], "sites_fractional": [["O", 0.5591, 0.7717, 0.8806], ["O", 0.5128, 0.2603, 0.2596], ["O", 0.7243, 0.7925, 0.073], ["O", 0.5632, 0.0223, 0.7168], ["Ge", 0.4365, 0.038, 0.7756], ["Ge", 0.8725, 0.6596, 0.3713], ["Al", 0.6294, 0.7096, 0.7593], ["Ge", 0.09, 0.527, 0.4425], ["O", 0.8793, 0.4637, 0.6325], ["O", 0.3691, 0.2926, 0.6392], ["O", 0.3793, 0.8698, 0.0636], ["Ge", 0.1221, 0.0614, 0.3551], ["O", 0.5025, 0.5486, 0.0277], ["O", 0.3068, 0.5049, 0.5738], ["O", 0.9041, 0.6745, 0.7205], ["Ge", 0.8498, 0.3266, 0.6537], ["Al", 0.4569, 0.1921, 0.3975], ["O", 0.6857, 0.5957, 0.6722], ["O", 0.7329, 0.6969, 0.864], ["Al", 0.9842, 0.0285, 0.143], ["O", 0.5701, 0.2204, 0.4781], ["Ge", 0.8274, 0.5961, 0.629], ["O", 0.5983, 0.3948, 0.8706], ["Ge", 0.8166, 0.1235, 0.811], ["O", 0.3229, 0.1442, 0.0542], ["O", 0.0975, 0.0757, 0.0591], ["Ge", 0.1787, 0.6333, 0.2288], ["O", 0.3956, 0.4967, 0.8258], ["O", 0.494, 0.655, 0.7066], ["O", 0.849, 0.2625, 0.7817], ["O", 0.9528, 0.3878, 0.0957], ["O", 0.2634, 0.2486, 0.846], ["O", 0.1193, 0.7638, 0.2194], ["Ge", 0.2978, 0.1791, 0.6001], ["O", 0.3323, 0.158, 0.464], ["O", 0.0914, 0.5772, 0.5764], ["O", 0.6955, 0.1487, 0.8953], ["O", 0.7453, 0.9244, 0.8606], ["O", 0.9171, 0.1511, 0.0928], ["Ge", 0.4814, 0.4494, 0.9314], ["Ge", 0.8262, 0.69, 0.0782], ["Ge", 0.3897, 0.7903, 0.1804], ["O", 0.3613, 0.719, 0.9071], ["Ge", 0.3733, 0.634, 0.7959], ["O", 0.0494, 0.2646, 0.9047], ["O", 0.3673, 0.4593, 0.1951], ["O", 0.5532, 0.503, 0.2661], ["O", 0.3426, 0.8656, 0.2898], ["Ge", 0.1565, 0.3455, 0.8596], ["O", 0.1934, 0.5899, 0.3647], ["Ge", 0.643, 0.5524, 0.372], ["Ge", 0.1972, 0.5291, 0.661], ["Ge", 0.6274, 0.3395, 0.5219], ["O", 0.9222, 0.7152, 0.9702], ["O", 0.1611, 0.4393, 0.9692], ["O", 0.8195, 0.6607, 0.5061], ["O", 0.7875, 0.3318, 0.0003], ["Ge", 0.6229, 0.2066, 0.1735], ["Al", 0.4501, 0.5775, 0.1561], ["O", 0.9254, 0.0715, 0.8818], ["Ge", 0.3623, 0.2225, 0.9458], ["Ge", 0.674, 0.8367, 0.9485], ["O", 0.9387, 0.2595, 0.5658], ["Al", 0.8561, 0.4588, 0.002], ["O", 0.243, 0.6396, 0.7386], ["O", 0.6915, 0.4275, 0.4286], ["O", 0.5822, 0.2407, 0.0367], ["Ge", 0.9832, 0.8098, 0.2306], ["O", 0.9663, 0.5495, 0.3755], ["O", 0.9332, 0.7919, 0.366], ["O", 0.5289, 0.4345, 0.5834], ["Ge", 0.4366, 0.8418, 0.9345], ["Al", 0.3908, 0.397, 0.5498], ["O", 0.7808, 0.0497, 0.6929], ["O", 0.621, 0.071, 0.1356], ["Al", 0.5873, 0.0865, 0.9922], ["O", 0.7474, 0.6215, 0.3074], ["O", 0.1508, 0.2843, 0.1486], ["O", 0.4019, 0.3482, 0.9935], ["O", 0.891, 0.5082, 0.8752], ["Ge", 0.0702, 0.264, 0.5138], ["Al", 0.8526, 0.2751, 0.1182], ["Ge", 0.6861, 0.9475, 0.7285], ["Al", 0.203, 0.1536, 0.1247], ["Al", 0.5592, 0.5761, 0.5999], ["Ge", 0.3296, 0.0002, 0.3348], ["O", 0.4666, 0.1325, 0.8887], ["O", 0.1084, 0.5282, 0.1651], ["O", 0.1431, 0.4178, 0.7367], ["O", 0.6637, 0.8209, 0.6743], ["Al", 0.0066, 0.1477, 0.967], ["O", 0.5034, 0.7088, 0.1904], ["O", 0.5644, 0.9422, 0.9723], ["Ge", 0.1016, 0.4049, 0.0956], ["O", 0.9382, 0.8959, 0.1268], ["O", 0.7461, 0.2644, 0.2123], ["O", 0.7803, 0.5574, 0.0677], ["O", 0.9076, 0.6883, 0.1954], ["O", 0.5641, 0.6213, 0.4666], ["Al", 0.6699, 0.2909, 0.9321], ["O", 0.0604, 0.1788, 0.3991], ["O", 0.2302, 0.0876, 0.2532], ["O", 0.0224, 0.9986, 0.2786], ["O", 0.3344, 0.0713, 0.685], ["Ge", 0.4548, 0.3947, 0.2801], ["O", 0.3777, 0.9248, 0.8353], ["O", 0.2148, 0.9783, 0.4256], ["Ge", 0.8701, 0.6476, 0.8562], ["O", 0.3082, 0.6632, 0.1704], ["O", 0.1172, 0.3863, 0.4576], ["O", 0.4544, 0.0621, 0.331], ["O", 0.7132, 0.3021, 0.6254], ["O", 0.4094, 0.3535, 0.4092], ["O", 0.1555, 0.2001, 0.6085]]}, "structure_after_r2scan": {"lattice_angstrom": [[12.059, 0.238, 0.316], [0.238, 12.139, 0.28], [0.316, 0.28, 12.583]], "sites_fractional": [["O", 0.5504, 0.779, 0.8763], ["O", 0.5077, 0.2534, 0.2714], ["O", 0.7205, 0.7913, 0.0636], ["O", 0.5757, 0.0308, 0.7211], ["Ge", 0.4447, 0.0528, 0.7775], ["Ge", 0.8692, 0.6499, 0.3821], ["Al", 0.6235, 0.7139, 0.7565], ["Ge", 0.0955, 0.5258, 0.4514], ["O", 0.8727, 0.4577, 0.632], ["O", 0.353, 0.3053, 0.6398], ["O", 0.3645, 0.8662, 0.0589], ["Ge", 0.1263, 0.0734, 0.3538], ["O", 0.5076, 0.5492, 0.0187], ["O", 0.3144, 0.5284, 0.5829], ["O", 0.9001, 0.6706, 0.7131], ["Ge", 0.8409, 0.32, 0.6573], ["Al", 0.4631, 0.1756, 0.4037], ["O", 0.678, 0.5967, 0.6736], ["O", 0.7235, 0.6902, 0.8589], ["Al", 0.9931, 0.0327, 0.1496], ["O", 0.5648, 0.2162, 0.485], ["Ge", 0.8229, 0.5939, 0.6319], ["O", 0.6025, 0.3927, 0.8668], ["Ge", 0.8228, 0.1149, 0.8186], ["O", 0.3361, 0.1443, 0.0523], ["O", 0.1076, 0.0748, 0.058], ["Ge", 0.1838, 0.6179, 0.228], ["O", 0.3993, 0.5085, 0.8245], ["O", 0.4872, 0.6698, 0.7024], ["O", 0.8335, 0.2613, 0.7876], ["O", 0.9467, 0.3864, 0.0976], ["O", 0.2607, 0.2529, 0.8531], ["O", 0.1204, 0.7498, 0.2153], ["Ge", 0.2992, 0.187, 0.5999], ["O", 0.3303, 0.1732, 0.4648], ["O", 0.0911, 0.5883, 0.5747], ["O", 0.7006, 0.1406, 0.9064], ["O", 0.7487, 0.9174, 0.8575], ["O", 0.9183, 0.1483, 0.0892], ["Ge", 0.4837, 0.4546, 0.9265], ["Ge", 0.8259, 0.6867, 0.0643], ["Ge", 0.3895, 0.7847, 0.1723], ["O", 0.3451, 0.7318, 0.8969], ["Ge", 0.3635, 0.6457, 0.7919], ["O", 0.0413, 0.2702, 0.9055], ["O", 0.3805, 0.4524, 0.1913], ["O", 0.5582, 0.5036, 0.2678], ["O", 0.3462, 0.8583, 0.2821], ["Ge", 0.1498, 0.3532, 0.8621], ["O", 0.1997, 0.5768, 0.362], ["Ge", 0.6407, 0.5461, 0.3732], ["Ge", 0.1938, 0.5431, 0.6637], ["Ge", 0.6225, 0.3329, 0.5253], ["O", 0.918, 0.7149, 0.9508], ["O", 0.1503, 0.4432, 0.9687], ["O", 0.8162, 0.6646, 0.5117], ["O", 0.7869, 0.3293, 0.0013], ["Ge", 0.6129, 0.1996, 0.1716], ["Al", 0.4603, 0.5723, 0.1485], ["O", 0.938, 0.0693, 0.8833], ["Ge", 0.3647, 0.2311, 0.944], ["Ge", 0.665, 0.8353, 0.9441], ["O", 0.9372, 0.2515, 0.5746], ["Al", 0.855, 0.4548, 0.9977], ["O", 0.2308, 0.6501, 0.742], ["O", 0.6898, 0.4166, 0.4267], ["O", 0.5794, 0.2415, 0.0377], ["Ge", 0.9794, 0.7899, 0.2158], ["O", 0.9706, 0.5416, 0.3866], ["O", 0.9241, 0.7788, 0.3484], ["O", 0.5288, 0.4349, 0.5904], ["Ge", 0.4228, 0.8463, 0.9301], ["Al", 0.3892, 0.4107, 0.5534], ["O", 0.7984, 0.0498, 0.6999], ["O", 0.6048, 0.0644, 0.1376], ["Al", 0.5828, 0.0853, 0.9962], ["O", 0.7539, 0.6124, 0.3134], ["O", 0.1492, 0.2772, 0.1447], ["O", 0.3947, 0.3575, 0.9873], ["O", 0.8946, 0.5039, 0.8718], ["Ge", 0.0732, 0.2603, 0.525], ["Al", 0.8483, 0.2714, 0.1176], ["Ge", 0.6983, 0.9489, 0.7284], ["Al", 0.2103, 0.148, 0.1208], ["Al", 0.5537, 0.5793, 0.6029], ["Ge", 0.3336, 0.99, 0.3304], ["O", 0.4744, 0.1458, 0.8824], ["O", 0.1137, 0.5154, 0.1717], ["O", 0.1402, 0.4297, 0.7413], ["O", 0.6723, 0.826, 0.6748], ["Al", 0.0119, 0.1448, 0.9666], ["O", 0.5104, 0.7057, 0.1723], ["O", 0.5589, 0.9442, 0.9732], ["Ge", 0.0969, 0.4017, 0.0962], ["O", 0.9485, 0.9022, 0.1344], ["O", 0.7358, 0.2526, 0.208], ["O", 0.7765, 0.5561, 0.0607], ["O", 0.9118, 0.6779, 0.1703], ["O", 0.5645, 0.6191, 0.4685], ["Al", 0.6763, 0.2875, 0.9309], ["O", 0.0741, 0.1939, 0.405], ["O", 0.2415, 0.0879, 0.2501], ["O", 0.0224, 0.0286, 0.2821], ["O", 0.3538, 0.0791, 0.6781], ["Ge", 0.458, 0.3963, 0.2894], ["O", 0.3721, 0.948, 0.8432], ["O", 0.2158, 0.9802, 0.4225], ["Ge", 0.8653, 0.6441, 0.8482], ["O", 0.3153, 0.655, 0.1699], ["O", 0.1287, 0.3874, 0.4857], ["O", 0.459, 0.0446, 0.3481], ["O", 0.7087, 0.2898, 0.624], ["O", 0.4131, 0.3791, 0.4192], ["O", 0.1536, 0.1894, 0.6183]]}, "run_times": ["r²SCAN and HSE06 on the channel's crystal in our DFT code (4 atoms): 11 s on 16 vCPUs (Intel Xeon).", "melt, quench and vibrations of the glass with PET-MAD, 6 runs (114 atoms): 1,152 to 2,386 s each on 4 vCPUs (AMD EPYC, Intel Xeon).", "r²SCAN relaxation of the glass in our DFT code, 6 runs (114 atoms): 178 to 1,010 s each on 16 vCPUs (Intel Xeon).", "levels of the glass in our DFT code, once with HSE06 and twice with dielectric-dependent PBE0, 6 runs (114 atoms): 486 to 1,150 s each on 16 vCPUs (AMD EPYC, Intel Xeon).", "melt and quench of the insulator on the channel with PET-MAD, 10 runs (291 atoms): 1,001 to 6,511 s each on 16 vCPUs (AMD EPYC, Intel Xeon).", "r²SCAN relaxation of the stack in our DFT code, 10 runs (381 atoms): 354 to 952 s each on 16 vCPUs (AMD EPYC, Intel Xeon)."]}